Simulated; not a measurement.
{"material": "CuZn(110) on AlF₃(01−12) (rhombohedral trifluoride structure)", "family": "metal films on oxides and halides", "design": {"metal": "CuZn(110)", "substrate": "AlF3(01-12)"}, "interface": "CuZn(110) on AlF₃(01−12) (rhombohedral trifluoride structure)", "metal_structure": "caesium chloride", "model": "A clean film on a clean face, at 0 K. It is strained to a common cell with at least six of its atoms to a layer, and never to a smaller one or a multiple of that, even where the two lattices match, so it usually meets the face at many different sites. The work of adhesion is the work to part them, or twice the metal's surface energy if that is less. The contact angle follows from it by the Young–Dupré equation.", "method": "r²SCAN+rVV10 with PAW at 450 eV, in the DFT code. The learned potential PET-MAD searched for the face's reconstruction and the film's placing, and DFT relaxed the lowest that it found, with the ceramic's lower half held and the film's outer layers rigid. There is no dipole correction. Each material's crystal and surface energy, and an insulator's band edges, were calculated once beforehand, and aren't among this design's timed runs.", "check_against_measurements": {"summary": "The work of adhesion was compared with published wetting, mostly read at second hand (Harding 1970, Ogino 1973, Li 1992, Gladkikh 2015, and others). Nearly all is of liquid drops, whose works were divided by 0.78, the median ratio of the liquids' measured tensions to the calculated surface energies. On 46 pairs, changes were 0.73 J/m² off, against 0.84 for predicting none, but changes of substrate alone were no better than predicting none, and Fe, Co and Ni on silica came out about 1 J/m² too low. So the least change is supported only for a change of metal. A single contact angle, fitted to all pairs, does better, at 0.60. Pairs that reacted in the laboratory were left out, though some are allowed here, such as Ti on MgO. The angle was not scored, and the height and the barrier are unchecked. Three pairs that were found later, on Y₂O₃ and BaTiO₃, were missed by 0.4 to 0.6 J/m², and leave those figures nearly as they are. Only 16 of the listed crystals were compared, so the rest are unchecked, as are films of Sb, Bi and compounds.", "properties": {"work of adhesion": {"bar": "missed, with an error in a change of 0.73 J/m² where at most 0.45 was allowed, and 73% of signs right where 80% were needed", "least_change_taken_as_resolved": "0.8 J/m²"}}, "failed": {"a work of adhesion's change between two substrates": "an error in a change of 0.68 J/m², against a bar of 0.45 and 0.60 for predicting no change"}}, "warnings": ["This face is polar, so half of its outermost plane was moved to the slab's other side. A real one may be compensated otherwise.", "The film is perfectly ordered, and none of its elements is let gather at a face. Its contact angle is only formal."], "work_of_adhesion_J_per_m2": 0.34, "work_to_part_J_per_m2": 0.34, "work_to_part_before_sides_relax_J_per_m2": 0.38, "work_to_part_by_PET_MAD_J_per_m2": 0.3, "given_back_as_sides_relax_J_per_m2": {"film": 0.01, "ceramic": 0.03}, "contact_angle_degrees": 142, "metal_surface_energy_J_per_m2": 1.61, "ceramic_surface_energy_mean_of_both_faces_J_per_m2": 1.2, "first_layer_above_highest_ceramic_atom_angstrom": 2.23, "first_layer_to_nearest_ceramic_atom": {"Cu–F": {"least_angstrom": 2.29, "mean_angstrom": 3.08, "film_atoms": 6, "film_atoms_near_the_least": 1, "near_means_within_angstrom": 0.35}, "Cu–Al": {"least_angstrom": 3.88, "mean_angstrom": 4.25, "film_atoms": 6, "film_atoms_near_the_least": 2, "near_means_within_angstrom": 0.35}, "Zn–F": {"least_angstrom": 2.23, "mean_angstrom": 2.97, "film_atoms": 6, "film_atoms_near_the_least": 2, "near_means_within_angstrom": 0.35}, "Zn–Al": {"least_angstrom": 3.77, "mean_angstrom": 4.12, "film_atoms": 6, "film_atoms_near_the_least": 3, "near_means_within_angstrom": 0.35}}, "in_the_top_angstrom_of_a_cell_of_the_bare_face": "1 F", "area_angstrom2": 72.1, "film_principal_strains": [0.0117, -0.0063], "angle_as_laid_between_film_shortest_in_plane_bond_and_face_shortest_repeat_degrees": 19.1, "k_mesh": [5, 2, 1], "electron_barrier_with_HSE06_edges_eV": 2.04, "ceramic_HSE06_gap_on_its_mesh_eV": 10.71, "barrier_range_over_the_middle_atoms_eV": 1.2, "barrier_definition": "The bulk's HSE06 conduction edge, lined up on the electrostatic potential at the slab's middle atoms, less the slab's r²SCAN+rVV10 Fermi level. The range is the span of those atoms' line-ups. That span is between single sites of a thin, relaxed slab, and isn't the mean's error. In 173 test designs the innermost atoms alone moved the mean by at most about 0.25 eV.", "bulk_HSE06_and_r2SCAN_edges_seconds_on_16_CPUs": 45, "crystals": ["AlF₃ is indexed in R-3c, with a = 4.802 Å, c = 12.491 Å, as DFT relaxed it. It started from the Crystallography Open Database's entry 1000467, which PET-MAD relaxed first.", "CuZn is indexed in Pm-3m, with a = 2.906 Å, as DFT relaxed it. It started from the Crystallography Open Database's entry 9008814, which PET-MAD relaxed first."], "structure_relaxed_by_PET_MAD": {"cell_angstrom": [[0.0, 5.002, 0.0], [-14.405, 0.0, 0.0], [0.0, 0.0, 29.865]], "elements": ["F", "F", "F", "F", "F", "F", "F", "F", "F", "Al", "Al", "Al", "Al", "Al", "Al", "F", "F", "F", "F", "F", "F", "F", "F", "F", "F", "F", "F", "F", "F", "F", "F", "F", "F", "Al", "Al", "Al", "Al", "Al", "Al", "F", "F", "F", "F", "F", "F", "F", "F", "F", "F", "F", "F", "F", "F", "F", "F", "F", "F", "Al", "Al", "Al", "Al", "Al", "Al", "F", "F", "F", "F", "F", "F", "F", "F", "F", "Zn", "Zn", "Zn", "Zn", "Zn", "Zn", "Cu", "Cu", "Cu", "Cu", "Cu", "Cu", "Zn", "Zn", "Zn", "Zn", "Zn", "Zn", "Cu", "Cu", "Cu", "Cu", "Cu", "Cu", "Zn", "Zn", "Zn", "Zn", "Zn", "Zn", "Cu", "Cu", "Cu", "Cu", "Cu", "Cu", "Zn", "Zn", "Zn", "Zn", "Zn", "Zn", "Cu", "Cu", "Cu", "Cu", "Cu", "Cu"], "positions_angstrom": [[-6.719, 2.199, 5.5], [-1.917, 2.199, 5.5], [-11.52, 2.199, 5.5], [-8.314, 0.629, 6.813], [-3.512, 0.629, 6.813], [-13.115, 0.629, 6.813], [-8.71, 3.173, 6.856], [-3.908, 3.173, 6.856], [-13.511, 3.173, 6.856], [-9.601, 4.584, 7.382], [-4.8, 4.584, 7.382], [-14.403, 4.584, 7.382], [-7.235, 2.1, 7.082], [-2.433, 2.1, 7.082], [-12.036, 2.1, 7.082], [-6.246, 3.596, 7.564], [-1.445, 3.596, 7.564], [-11.048, 3.596, 7.564], [-5.834, 0.99, 7.54], [-1.032, 0.99, 7.54], [-10.636, 0.99, 7.54], [-7.662, 2.004, 8.924], [-2.861, 2.004, 8.924], [-12.464, 2.004, 8.924], [-9.056, 4.514, 9.027], [-4.255, 4.514, 9.027], [-13.858, 4.514, 9.027], [-5.759, 2.928, 10.357], [-0.957, 2.928, 10.357], [-10.56, 2.928, 10.357], [-6.245, 0.427, 10.357], [-1.443, 0.427, 10.357], [-11.046, 0.427, 10.357], [-7.202, 1.911, 10.707], [-2.401, 1.911, 10.707], [-12.004, 1.911, 10.707], [-9.603, 4.412, 10.707], [-4.802, 4.412, 10.707], [0.0, 4.412, 10.707], [-8.165, 3.377, 11.123], [-3.362, 3.378, 11.12], [-12.966, 3.378, 11.116], [-8.635, 0.887, 11.12], [-3.832, 0.888, 11.121], [-13.435, 0.888, 11.118], [-5.288, 4.324, 12.521], [-0.468, 4.317, 12.535], [-10.094, 4.29, 12.52], [-6.63, 1.808, 12.416], [-1.834, 1.79, 12.419], [-11.452, 1.811, 12.426], [-8.21, 0.269, 13.866], [-3.43, 0.29, 13.989], [-13.024, 0.306, 13.993], [-8.672, 2.675, 13.952], [-3.872, 2.687, 13.85], [-13.459, 2.71, 13.928], [-9.649, 4.213, 14.289], [-4.864, 4.185, 14.292], [-0.062, 4.214, 14.324], [-7.196, 1.699, 14.04], [-2.402, 1.722, 14.049], [-11.993, 1.734, 14.066], [-6.332, 3.127, 14.597], [-1.544, 3.155, 14.605], [-11.114, 3.153, 14.644], [-5.907, 0.661, 14.67], [-1.101, 0.696, 14.664], [-10.682, 0.696, 14.629], [-9.117, 4.202, 15.92], [-4.352, 3.985, 15.917], [-13.985, 4.083, 15.96], [-2.265, 4.956, 18.123], [0.132, 6.522, 18.146], [-4.659, 8.284, 17.976], [-9.469, 4.763, 17.98], [-7.072, 6.624, 18.151], [-11.88, 8.194, 18.134], [-2.272, 7.417, 18.265], [0.088, 4.013, 18.157], [-4.666, 5.822, 18.323], [-9.546, 7.231, 18.287], [-7.003, 4.125, 18.34], [-11.81, 5.732, 18.241], [-3.452, 6.586, 20.31], [-1.078, 8.27, 20.257], [-5.889, 4.986, 20.318], [-10.718, 6.577, 20.331], [-8.279, 8.184, 20.25], [-13.088, 4.879, 20.213], [-1.065, 5.756, 20.277], [-13.105, 7.391, 20.253], [-3.515, 4.077, 20.167], [-8.339, 5.672, 20.172], [-5.83, 7.488, 20.22], [-10.649, 4.08, 20.194], [-2.296, 4.931, 22.31], [0.105, 6.598, 22.31], [-4.696, 8.266, 22.31], [-9.498, 4.931, 22.31], [-7.097, 6.598, 22.31], [-11.899, 8.266, 22.31], [-2.296, 7.432, 22.31], [0.105, 4.097, 22.31], [-4.696, 5.765, 22.31], [-9.498, 7.432, 22.31], [-7.097, 4.097, 22.31], [-11.899, 5.765, 22.31], [-3.496, 6.598, 24.365], [-1.095, 8.266, 24.365], [-5.897, 4.931, 24.365], [-10.698, 6.598, 24.365], [-8.298, 8.266, 24.365], [-13.099, 4.931, 24.365], [-1.095, 5.765, 24.365], [-13.099, 7.432, 24.365], [-3.496, 4.097, 24.365], [-8.298, 5.765, 24.365], [-5.897, 7.432, 24.365], [-10.698, 4.097, 24.365]]}, "structure_relaxed_by_DFT": {"cell_angstrom": [[0.0, 5.002, 0.0], [-14.405, 0.0, 0.0], [0.0, 0.0, 29.865]], "elements": ["F", "F", "F", "F", "F", "F", "F", "F", "F", "Al", "Al", "Al", "Al", "Al", "Al", "F", "F", "F", "F", "F", "F", "F", "F", "F", "F", "F", "F", "F", "F", "F", "F", "F", "F", "Al", "Al", "Al", "Al", "Al", "Al", "F", "F", "F", "F", "F", "F", "F", "F", "F", "F", "F", "F", "F", "F", "F", "F", "F", "F", "Al", "Al", "Al", "Al", "Al", "Al", "F", "F", "F", "F", "F", "F", "F", "F", "F", "Zn", "Zn", "Zn", "Zn", "Zn", "Zn", "Cu", "Cu", "Cu", "Cu", "Cu", "Cu", "Zn", "Zn", "Zn", "Zn", "Zn", "Zn", "Cu", "Cu", "Cu", "Cu", "Cu", "Cu", "Zn", "Zn", "Zn", "Zn", "Zn", "Zn", "Cu", "Cu", "Cu", "Cu", "Cu", "Cu", "Zn", "Zn", "Zn", "Zn", "Zn", "Zn", "Cu", "Cu", "Cu", "Cu", "Cu", "Cu"], "positions_angstrom": [[-6.719, 2.199, 5.5], [-1.917, 2.199, 5.5], [-11.52, 2.199, 5.5], [-8.314, 0.629, 6.813], [-3.512, 0.629, 6.813], [-13.115, 0.629, 6.813], [-8.71, 3.173, 6.856], [-3.908, 3.173, 6.856], [-13.511, 3.173, 6.856], [-9.601, 4.584, 7.382], [-4.8, 4.584, 7.382], [-14.403, 4.584, 7.382], [-7.235, 2.1, 7.082], [-2.433, 2.1, 7.082], [-12.036, 2.1, 7.082], [-6.246, 3.596, 7.564], [-1.445, 3.596, 7.564], [-11.048, 3.596, 7.564], [-5.834, 0.99, 7.54], [-1.032, 0.99, 7.54], [-10.636, 0.99, 7.54], [-7.662, 2.004, 8.924], [-2.861, 2.004, 8.924], [-12.464, 2.004, 8.924], [-9.056, 4.514, 9.027], [-4.255, 4.514, 9.027], [-13.858, 4.514, 9.027], [-5.759, 2.928, 10.357], [-0.957, 2.928, 10.357], [-10.56, 2.928, 10.357], [-6.245, 0.427, 10.357], [-1.443, 0.427, 10.357], [-11.046, 0.427, 10.357], [-7.202, 1.911, 10.707], [-2.401, 1.911, 10.707], [-12.004, 1.911, 10.707], [-9.603, 4.412, 10.707], [-4.802, 4.412, 10.707], [0.0, 4.412, 10.707], [-8.159, 3.386, 11.064], [-3.358, 3.387, 11.062], [-12.961, 3.387, 11.062], [-8.643, 0.897, 11.061], [-3.84, 0.897, 11.061], [-13.443, 0.897, 11.06], [-5.265, 4.325, 12.471], [-0.465, 4.315, 12.474], [-10.067, 4.309, 12.472], [-6.688, 1.81, 12.407], [-1.88, 1.805, 12.404], [-11.485, 1.816, 12.405], [-8.219, 0.301, 13.853], [-3.425, 0.31, 13.905], [-13.028, 0.316, 13.869], [-8.664, 2.716, 13.892], [-3.859, 2.72, 13.821], [-13.458, 2.73, 13.862], [-9.643, 4.229, 14.28], [-4.843, 4.213, 14.278], [-0.041, 4.228, 14.289], [-7.208, 1.727, 14.081], [-2.408, 1.742, 14.076], [-12.01, 1.741, 14.077], [-6.312, 3.166, 14.526], [-1.519, 3.178, 14.545], [-11.108, 3.174, 14.548], [-5.879, 0.686, 14.579], [-1.078, 0.704, 14.568], [-10.685, 0.699, 14.557], [-9.139, 4.186, 15.896], [-4.342, 4.044, 15.886], [-13.946, 4.136, 15.896], [-2.258, 4.939, 18.091], [0.162, 6.548, 18.105], [-4.635, 8.246, 17.99], [-9.451, 4.845, 17.998], [-7.067, 6.598, 18.021], [-11.86, 8.224, 18.073], [-2.246, 7.406, 18.194], [0.11, 4.04, 18.16], [-4.664, 5.785, 18.24], [-9.494, 7.307, 18.237], [-7.008, 4.096, 18.253], [-11.811, 5.757, 18.202], [-3.448, 6.584, 20.22], [-1.071, 8.267, 20.19], [-5.871, 4.958, 20.226], [-10.688, 6.588, 20.248], [-8.266, 8.219, 20.189], [-13.07, 4.904, 20.163], [-1.056, 5.763, 20.199], [-13.077, 7.415, 20.19], [-3.493, 4.079, 20.134], [-8.286, 5.716, 20.137], [-5.85, 7.453, 20.148], [-10.65, 4.088, 20.135], [-2.277, 4.93, 22.226], [0.124, 6.597, 22.226], [-4.678, 8.265, 22.226], [-9.479, 4.93, 22.226], [-7.078, 6.597, 22.226], [-11.88, 8.265, 22.226], [-2.277, 7.431, 22.226], [0.124, 4.096, 22.226], [-4.677, 5.764, 22.226], [-9.479, 7.431, 22.226], [-7.078, 4.096, 22.226], [-11.88, 5.764, 22.226], [-3.477, 6.597, 24.282], [-1.076, 8.265, 24.282], [-5.878, 4.93, 24.282], [-10.679, 6.597, 24.282], [-8.279, 8.265, 24.282], [-13.08, 4.93, 24.282], [-1.076, 5.764, 24.282], [-13.08, 7.431, 24.282], [-3.477, 4.096, 24.282], [-8.278, 5.764, 24.282], [-5.878, 7.431, 24.282], [-10.679, 4.096, 24.282]]}, "run_times": ["search of a film's placings with PET-MAD (120 atoms): 89 s on 16 vCPUs (AMD EPYC).", "r²SCAN+rVV10 relaxation of a slab, 5 runs (48 to 120 atoms): 60 to 445 s each on 16 vCPUs (AMD EPYC, Intel Xeon).", "r²SCAN+rVV10 levels of a slab (120 atoms): 90 s on 16 vCPUs (AMD EPYC)."]}